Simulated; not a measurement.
{"formula": "CdZn2S3", "space_group": "Cc", "property": "point defect", "of": {"defect": "S on Zn's site", "site": ["Zn", "4a", 0.0017, 0.2547, 0.5038]}, "method": {"name": "r²SCAN supercell at one k-point, searched from several starting structures in PBEsol, corrected for its size, and set against HSE06's band edges", "program": "VASP 6.6.1, with our DFT code for the band edges and the permittivity, and pydefect 0.10.1 for the correction", "known_error": "This sort of defect wasn't checked systematically, but donors' levels deeper than 0.1 eV were 0.4 eV from measured ones on average, and anion vacancies' 0.6 eV; formation energies were 0.5 eV off for Schottky and Frenkel pairs, nearly all in halides, and a like calculation of neutral oxygen vacancies was 0.8 eV off."}, "notes": ["The remaining notes are on the crystal's structure and ground state.", "The gap in r²SCAN is typically 20 to 30% too narrow, by our tests."], "caution": "Some of these results are doubtful; see the notes after them.", "structure": {"cell": {"a": 6.787, "b": 11.804, "c": 6.76, "beta": 109.08}, "sites": [["Cd", "4a", 0, 0.0869, 0], ["Zn", "4a", 0.0004, 0.417, 0.0028], ["Zn", "4a", 0.0017, 0.2547, 0.5038], ["S", "4a", 0.1053, 0.4185, 0.3696], ["S", "4a", 0.1357, 0.2625, 0.8717], ["S", "4a", 0.1386, 0.0947, 0.3946]], "relaxed_in": "r²SCAN", "starting_structure": "a calculated one from the Alexandria database"}, "values": {"host_band_gap_eV": 2.82, "stable_charges": [2, 1, 0, -1, -2], "transition_levels": [{"charges": "+2/+1", "above_valence_band_eV": 0.25, "below_conduction_band_eV": 2.57}, {"charges": "+1/0", "above_valence_band_eV": 0.81, "below_conduction_band_eV": 2.01}, {"charges": "0/-1", "above_valence_band_eV": 1.8, "below_conduction_band_eV": 1.01}, {"charges": "-1/-2", "above_valence_band_eV": 1.94, "below_conduction_band_eV": 0.88}], "formation_energy_with_fermi_level_at_valence_band_top_eV": {"+2": 1.25, "+1": 1.5, "0": 2.31, "-1": 4.12, "-2": 6.06}, "formation_energy_with_fermi_level_in_mid_gap_eV": 2.31, "growth_for_these_energies": {"favours_the_defect": "most", "chemical_potentials_from_elements_at_0_K_eV": {"S": 0.0, "Zn": -1.96}, "in_equilibrium_with": ["the phases into which the crystal would decompose, in its place", "elemental S", "solid ZnS from the Materials Project"]}, "opposite_growth": {"chemical_potentials_from_elements_at_0_K_eV": {"S": -1.62, "Zn": -0.34}, "in_equilibrium_with": ["the phases into which the crystal would decompose, in its place", "elemental Cd", "solid CdS from the Materials Project", "solid ZnS from the Materials Project"], "adds_to_formation_energy_eV": 3.24}, "unpaired_electrons": {"+2": 0, "+1": 1, "0": 0, "-1": 1, "-2": 0}, "capture_of_a_carrier": {"charge_before": -1, "captures": "hole", "zero_phonon_line_eV": 1.81, "relaxation_energy_eV": 1.04, "mean_phonon_energy_meV": null, "huang_rhys_factor": null, "classical_barrier_to_nonradiative_capture_eV": null, "emission_peak_if_radiative_eV": 0.76, "emission_width_at_300_K_eV": 0.56}}, "ground_state": {"method": "r²SCAN", "program": "our DFT code", "energy_above_hull_meV_per_atom": 10, "magnetic_order": "none"}, "notes_on_the_results": {"notes": ["Charges from +4 to −2 were calculated, in a supercell of 48 atoms whose images lie 10.3 Å apart. There, at one mean-value k-point, away from Γ, VASP relaxed 24 defect structures with PBEsol, and then, with r²SCAN, the best at each charge that the defect held. A relaxation stops, often at its first step in the second functional, once it is predicted to gain under 4 meV more in the first or 8 meV in the second, and that gain is counted. One that runs out of steps may have up to 50 meV left. The size correction (after Kumagai and Oba) uses a static permittivity of 8.8 to 8.9 by axis. Of two sites it is on the one that is lowest at a charge of +4, by 0.01 eV in PBEsol. Its other charges were started only there, and on another site its levels may differ.", "Aligned by the mean electrostatic potential, HSE06's valence-band top lies 0.44 eV below r²SCAN's, and its conduction-band bottom 0.20 eV above r²SCAN's, whose gap is 2.19 eV with the supercell's settings. Unless it is said below, a deep level stays put while those edges move, so its depth changes by that edge's shift.", "At a charge of +2, it has 2 S at 2.06 to 2.14 Å, where Zn had 4 S at 2.33 to 2.36 Å (of which 2 S are now 2.57 to 2.68 Å away). At a charge of +1, with one unpaired electron and 79% of the atoms' spin on three S, it has 2 S at 2.09 to 2.12 Å, where Zn had 4 S at 2.33 to 2.36 Å (of which 2 S are now 2.82 to 2.92 Å away), and lies 0.4 Å off the site. At a charge of 0, it has 3 S at 2.23 to 2.50 Å, where Zn had 4 S at 2.33 to 2.36 Å (of which 1 S is now 3.32 Å away), and lies 0.8 Å off the site. At a charge of −1, with one unpaired electron and 59% of the atoms' spin on one S, it has 2 S at 2.18 to 2.61 Å, where Zn had 4 S at 2.33 to 2.36 Å (of which 2 S are now 2.86 to 3.29 Å away), and lies 1.2 Å off the site. At a charge of −2, it has 1 S at 2.10 Å and 1 Zn at 2.34 Å, where Zn had 4 S at 2.33 to 2.36 Å (of which 3 S are now 3.30 to 3.54 Å away), and lies 2.0 Å off the site, and one S atom has moved 1.4 Å away from the defect's site.", "These energies put the crystal 10 meV per atom above its competing phases of other formulas, which is within the functional's error, so it is taken as level with them, which narrows the chemical potentials' range or fixes them.", "At a charge of −1 the defect can capture a hole from the valence-band top, which frees 1.81 eV. The atoms then rearrange, by 12.4 amu^½ Å in mass-weighted distance, and give 1.04 eV to phonons, so the emission peaks at 0.76 eV. Of that relaxation, 0.12 eV is the correction for the cell's size, mostly for the ions' polarisation beyond it. The motion and its forces are only those within the cell. An atom moves by 1.5 Å or more, so that distance is too long if a like site lies nearer. By the forces that set off that motion, the phonons' mean energy is 16 meV, and so the Huang–Rhys factor is 64. That makes the band 0.31 eV wide at half its height in the cold, and 0.56 eV at 300 K. The two states' parabolas cross 0.14 eV up, which is the classical barrier to capture without light. Any error in HSE06's gap passes into these energies. One pair of parabolas doesn't describe so long a move, so the phonons' energy, the Huang–Rhys factor and the barrier can't be trusted. In our tests in GaN, this method's emission peaks were 0.15 to 0.9 eV too low.", "That near the valence-band top, and at so high a charge, (+2/+1) may not lie in the gap at all, given the error of the correction for the cell's size.", "The level (+2/+1) lies inside r²SCAN's own valence band, and would leave the gap if it moved with that edge to HSE06's. The charge −1 is stable by only 0.07 eV, which is within this method's error, so it may not be stable at all. At a charge of −2 it has moved so far that it is really an interstitial beside a vacancy. Only the nearest neighbours are listed, so longer bonds may be left out. HSE06 often makes so wide a gap too narrow, by a few tenths of an eV or, in the widest, by over 2 eV, so levels may lie further from one edge or both than is given, and one just inside the true gap may be missed. The edges' error also passes into the formation energies of charged states, and of those with a shallow or localised carrier."]}, "run_times": {"this_property": ["Our DFT code, r²SCAN single point (12 atoms, 36 k-points): 7 s on 4 vCPUs (AMD EPYC 9R45).", "Our DFT code, HSE06 single point (12 atoms, 36 k-points): 59 s on 16 vCPUs (AMD EPYC).", "Our DFT code, r²SCAN single point with band energies (12 atoms, 80 k-points, bands at 4 k-points): 21 s on 4 vCPUs (AMD EPYC).", "Our DFT code, r²SCAN DFPT Γ-point phonons, permittivity and Born charges with their ground state (12 atoms, 4×4×4 k-mesh, further k-points of its own for the field's response): 87 s on 16 vCPUs (AMD EPYC).", "pydefect, finite-size charge corrections, 24 runs: 2 to 3 s each on 4 vCPUs, summing to 52 s.", "Its runs, timed or not, include those on the perfect crystal, and any on an element, but not those behind its hull of competing phases."]}}